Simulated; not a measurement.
{"formula": "YPdGa", "space_group": "Pnma", "property": "shifts of the vibrations at Γ with pressure", "method": {"name": "harmonic modes at Γ, from force constants by perturbation theory in r²SCAN, in cells with 2% less and more volume, with the shape and atoms relaxed", "program": "The DFT code, with our own scripts for the modes and their slopes", "known_error": "In our only test on a metal, Sb, the slope was nearly twice the measured one, while in 14 insulators without moments, half of 62 measured slopes, all under 10 cm⁻¹ per GPa, were met within 0.4."}, "notes": ["A Grüneisen parameter is −d ln ν/d ln V, and a slope is that times the frequency over the bulk modulus, both at zero pressure and 0 K.", "In our tests, two codes' Grüneisen parameters differed by up to 0.15 for lines above 170 cm⁻¹, and mostly by up to 0.4 for those from 90 to 150, and none under 90 was compared. For a line near 90 cm⁻¹ that pressure softens fast, they were −5.9 and −4.4.", "In our tests on 20 non-magnetic metals in r²SCAN, 1.5 times the k-points along each axis changed the highest line's Grüneisen parameter by 3% or less in 18, and by 10 and 14% in the other two.", "The k-points can move a metal's low modes far: in our tests a denser mesh raised one by half in one metal, and made a large imaginary one real in another."], "caution": "Some of these results are doubtful; see the notes after them.", "values": {"highest_mode_slope_cm-1_per_GPa": 3.6, "highest_mode_gruneisen_parameter": 1.77, "least_gruneisen_parameter_of_modes_from_50_cm-1": 0.2, "modes": [{"frequency_cm-1": 57, "symmetry": "Ag", "allowed_in": "Raman", "gruneisen_parameter": 0.2, "slope_cm-1_per_GPa": 0.1, "kinetic_energy_and_motion": "Pd 49%, Ga 39%"}, {"frequency_cm-1": 81, "symmetry": "B1u", "allowed_in": "infrared", "gruneisen_parameter": 1.6, "slope_cm-1_per_GPa": 1.3, "kinetic_energy_and_motion": "Pd 85%"}, {"frequency_cm-1": 84, "symmetry": "B3g", "allowed_in": "Raman", "gruneisen_parameter": 1.9, "slope_cm-1_per_GPa": 1.6, "kinetic_energy_and_motion": "Pd 70%, Ga 30%"}, {"frequency_cm-1": 85, "symmetry": "Au", "allowed_in": "neither Raman nor infrared", "gruneisen_parameter": 1.7, "slope_cm-1_per_GPa": 1.5, "kinetic_energy_and_motion": "Pd 57%, Ga 24%, Y 19%"}, {"frequency_cm-1": 86, "symmetry": "Ag", "allowed_in": "Raman", "gruneisen_parameter": 2.0, "slope_cm-1_per_GPa": 1.7, "kinetic_energy_and_motion": "Pd 83%, Y 16%"}, {"frequency_cm-1": 88, "symmetry": "B1g", "allowed_in": "Raman", "gruneisen_parameter": 2.1, "slope_cm-1_per_GPa": 1.8, "kinetic_energy_and_motion": "Pd 44%, Ga 35%, Y 21%"}, {"frequency_cm-1": 99, "symmetry": "Ag", "allowed_in": "Raman", "gruneisen_parameter": 2.5, "slope_cm-1_per_GPa": 2.4, "kinetic_energy_and_motion": "Y 53%, Ga 25%, Pd 22%"}, {"frequency_cm-1": 102, "symmetry": "B2g", "allowed_in": "Raman", "gruneisen_parameter": 0.7, "slope_cm-1_per_GPa": 0.7, "kinetic_energy_and_motion": "Pd 78%, Ga 15%"}, {"frequency_cm-1": 104, "symmetry": "B3u", "allowed_in": "infrared", "gruneisen_parameter": 2.0, "slope_cm-1_per_GPa": 2.1, "kinetic_energy_and_motion": "Y 57%, Pd 28%, Ga 16%"}, {"frequency_cm-1": 109, "symmetry": "B3u", "allowed_in": "infrared", "gruneisen_parameter": 3.1, "slope_cm-1_per_GPa": 3.3, "kinetic_energy_and_motion": "Pd 45%, Y 39%, Ga 16%"}, {"frequency_cm-1": 112, "symmetry": "Ag", "allowed_in": "Raman", "gruneisen_parameter": 2.0, "slope_cm-1_per_GPa": 2.2, "kinetic_energy_and_motion": "Y 64%, Ga 26%"}, {"frequency_cm-1": 115, "symmetry": "B1g", "allowed_in": "Raman", "gruneisen_parameter": 1.3, "slope_cm-1_per_GPa": 1.4, "kinetic_energy_and_motion": "Y 62%, Pd 37%"}, {"frequency_cm-1": 117, "symmetry": "B2g", "allowed_in": "Raman", "gruneisen_parameter": 2.2, "slope_cm-1_per_GPa": 2.5, "kinetic_energy_and_motion": "Ga 39%, Pd 32%, Y 29%"}, {"frequency_cm-1": 119, "symmetry": "Au", "allowed_in": "neither Raman nor infrared", "gruneisen_parameter": 1.7, "slope_cm-1_per_GPa": 2.0, "kinetic_energy_and_motion": "Y 81%, Pd 16%"}, {"frequency_cm-1": 120, "symmetry": "B1u", "allowed_in": "infrared", "gruneisen_parameter": 2.6, "slope_cm-1_per_GPa": 3.0, "kinetic_energy_and_motion": "Ga 61%, Y 21%, Pd 18%"}, {"frequency_cm-1": 125, "symmetry": "B3g", "allowed_in": "Raman", "gruneisen_parameter": 2.1, "slope_cm-1_per_GPa": 2.5, "kinetic_energy_and_motion": "Y 96%"}, {"frequency_cm-1": 129, "symmetry": "B3u", "allowed_in": "infrared", "gruneisen_parameter": 1.8, "slope_cm-1_per_GPa": 2.2, "kinetic_energy_and_motion": "Pd 64%, Y 23%"}, {"frequency_cm-1": 133, "symmetry": "B2g", "allowed_in": "Raman", "gruneisen_parameter": 1.8, "slope_cm-1_per_GPa": 2.4, "kinetic_energy_and_motion": "Pd 52%, Y 36%"}, {"frequency_cm-1": 136, "symmetry": "B2u", "allowed_in": "infrared", "gruneisen_parameter": 2.3, "slope_cm-1_per_GPa": 3.1, "kinetic_energy_and_motion": "Y 60%, Pd 38%"}, {"frequency_cm-1": 141, "symmetry": "B2g", "allowed_in": "Raman", "gruneisen_parameter": 2.5, "slope_cm-1_per_GPa": 3.5, "kinetic_energy_and_motion": "Ga 52%, Pd 34%"}, {"frequency_cm-1": 141, "symmetry": "B1u", "allowed_in": "infrared", "gruneisen_parameter": 2.4, "slope_cm-1_per_GPa": 3.4, "kinetic_energy_and_motion": "Y 44%, Pd 41%"}, {"frequency_cm-1": 156, "symmetry": "B3u", "allowed_in": "infrared", "gruneisen_parameter": 2.1, "slope_cm-1_per_GPa": 3.2, "kinetic_energy_and_motion": "Ga 46%, Y 35%, Pd 19%"}, {"frequency_cm-1": 159, "symmetry": "B2g", "allowed_in": "Raman", "gruneisen_parameter": 1.7, "slope_cm-1_per_GPa": 2.7, "kinetic_energy_and_motion": "Y 77%, Ga 22%"}, {"frequency_cm-1": 168, "symmetry": "B1u", "allowed_in": "infrared", "gruneisen_parameter": 2.0, "slope_cm-1_per_GPa": 3.2, "kinetic_energy_and_motion": "Y 86%"}, {"frequency_cm-1": 170, "symmetry": "Ag", "allowed_in": "Raman", "gruneisen_parameter": 2.32, "slope_cm-1_per_GPa": 3.9, "kinetic_energy_and_motion": "Y 53%, Ga 38%"}, {"frequency_cm-1": 183, "symmetry": "B3u", "allowed_in": "infrared", "gruneisen_parameter": 1.78, "slope_cm-1_per_GPa": 3.2, "kinetic_energy_and_motion": "Ga 83%"}, {"frequency_cm-1": 191, "symmetry": "Ag", "allowed_in": "Raman", "gruneisen_parameter": 2.01, "slope_cm-1_per_GPa": 3.8, "kinetic_energy_and_motion": "Ga 72%, Pd 26%"}, {"frequency_cm-1": 193, "symmetry": "B2u", "allowed_in": "infrared", "gruneisen_parameter": 1.59, "slope_cm-1_per_GPa": 3.0, "kinetic_energy_and_motion": "Ga 72%, Pd 22%"}, {"frequency_cm-1": 193, "symmetry": "B1u", "allowed_in": "infrared", "gruneisen_parameter": 1.92, "slope_cm-1_per_GPa": 3.6, "kinetic_energy_and_motion": "Ga 72%, Pd 15%"}, {"frequency_cm-1": 194, "symmetry": "Au", "allowed_in": "neither Raman nor infrared", "gruneisen_parameter": 1.65, "slope_cm-1_per_GPa": 3.1, "kinetic_energy_and_motion": "Ga 73%, Pd 26%"}, {"frequency_cm-1": 196, "symmetry": "B3g", "allowed_in": "Raman", "gruneisen_parameter": 1.67, "slope_cm-1_per_GPa": 3.2, "kinetic_energy_and_motion": "Ga 67%, Pd 30%"}, {"frequency_cm-1": 203, "symmetry": "B2g", "allowed_in": "Raman", "gruneisen_parameter": 1.75, "slope_cm-1_per_GPa": 3.5, "kinetic_energy_and_motion": "Ga 58%, Y 39%"}, {"frequency_cm-1": 208, "symmetry": "B1g", "allowed_in": "Raman", "gruneisen_parameter": 1.77, "slope_cm-1_per_GPa": 3.6, "kinetic_energy_and_motion": "Ga 64%, Pd 19%, Y 17%"}], "bulk_modulus_GPa": 102, "percent_change_of_axes_for_1_percent_of_volume": {"a": 0.47, "b": 0.26, "c": 0.27}}, "structure": {"cell": {"a": 6.986, "b": 4.46, "c": 7.548}, "sites": [["Y", "4c", 0.015, 0.25, 0.2018], ["Pd", "4c", 0.2891, 0.25, 0.9085], ["Ga", "4c", 0.1826, 0.25, 0.5796]], "relaxed_in": "r²SCAN", "starting_structure": "a calculated one from the Materials Project"}, "ground_state": {"method": "r²SCAN", "program": "dft", "energy_above_hull_meV_per_atom": 0, "magnetic_order": "none"}, "notes_on_the_results": {"notes": ["If it's really a metal, free electrons largely hide the infrared lines.", "A separate calculation of its harmonic spectrum, by frozen waves, found no imaginary mode at its own wavevectors.", "The remaining notes are on the crystal's structure and ground state.", "Learned potentials relaxed some other structures of this formula and put them higher, and DFT didn't calculate them, so one may still be lower."]}, "run_times": {"this_property": ["r²SCAN relaxation in a fixed cell, 6 runs (12 atoms, 400 k-points): from 16 s (4 steps) to 36 s (3 steps) on 16 vCPUs, summing to 2.6 min.", "r²SCAN DFPT Γ-point phonons with their ground state, 3 runs (12 atoms, 400 k-points): 22 to 25 min each on 16 vCPUs (AMD EPYC), summing to 72 min.", "Together these used 20 vCPU-hours."]}}